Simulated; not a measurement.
{"film": "Ru", "face": "Ru(0001)", "precursor": "Ru(C6H6)(tmm)", "co_reactants": ["O3"], "abbreviations": {"tmm": "trimethylenemethane, C4H6", "C6H6": "benzene, C6H6"}, "about": "A calculated cycle of thermal atomic layer deposition (ALD), in growth on one face of the film itself, so it says nothing of nucleation on another material. Its values are calculated, and use a measurement only where they say so. The precursor and the process may never have been tried, and volatility wasn't calculated. * marks an adsorbed species, (g) a gas and (s) a solid. Formulas show which atoms are joined, and no multiple bonds.", "caveat": "In rev-vdW-DF2's tests of this slab with Cl, CO and an adatom, a finer k-mesh than the energies' moved an energy of adsorption by up to 0.01 eV (0.5%), a wider cell (where the site was the same) by 0.01 eV (0.6%), and more held layers by 0.07 eV (3.3%), where the percentages are of those energies' mean size.", "series": ["Thermal ALD on Ru(0001) with O3, in which the metal's precursor changes", "Thermal ALD on Ru(0001) from Ru(C6H6)(tmm), in which the co-reactant changes", "Thermal ALD from Ru(C6H6)(tmm) and O3, in which the film or its face changes"], "conditions": "Ru(C6H6)(tmm) at 10 Pa for 2 s, then O3 at 100 Pa for 10 s, each followed by 5 s in vacuum.", "method": {"slab": "The slab was cut from the crystal at rev-vdW-DF2's lattice (a = 2.711, c = 4.276 Å), and is 6.4 Å thick, with its lowest 50% of atoms held.", "dft": "Plane-wave PAW DFT in our DFT code. Each adsorbed fragment and each step was calculated alone on a slab about 11 to 14 Å wide. Learned potentials proposed poses and paths, and rev-vdW-DF2 gave the structures and the adsorbates' harmonic vibrations. r²SCAN+rVV10, optB88-vdW and RPBE are single points on those. optB88-vdW is close kin to rev-vdW-DF2, so their agreement shows little. RPBE has no dispersion, and can leave a molecule unbound on those structures, which acts as a false barrier to its landing, so its kinetics means little for bulky precursors.", "network": "The steps were listed by rule: the loss of each ligand, the scissions of small fragments, chosen transfers of H and of ligands, and the ways to volatile products. A step outside that list may be faster. A metal complex or silane that any of our cycles doses is taken only in the pose in which it lands, even where a step makes it on the face. Some have a form that is lower by 0.2 to about 2 eV, so such a step can be far too slow. A larger ligand breaks down only by the one or two routes that a rough search with the learned potential PET-MAD found easiest, and takes H in one order. That choice matters: for one Ru precursor, adding other cycles' carbon fragments cut the growth 7 to 600 times, and the precursor's own deposition thousands of times.", "rates": "Harmonic transition-state theory, on the adsorbates' own modes less a saddle's lowest, with those under 50 cm⁻¹ raised to that, and ideal gases with their full entropy. There's no tunnelling, and equivalent paths count once. Diffusion and a molecule's landing in its adsorbed state are assumed to have no barrier. An atom joins or leaves a solid, with no barrier, as a bare adatom. On a flat face a lone one usually lies well above the solid, so the last ligand may leave more easily at a real step or island. A metal atom can also do so with one of the face's O, as at a kink, and in a further run with one halogen. Either can give etching, which may or may not be real. Where DFT's layers of a compound film's own elements, or of Al or Zn, gather into islands, atoms also pass straight between those and the solids, which can speed etching as well as growth, though a step's values are a lone adatom's. Other atoms first have to leave theirs.", "simulation": "Our own mean-field rate equations, with 15 sites a nm² and nothing fitted to measurements, ran from the clean face for up to 100 cycles. Residues can go on building up for thousands, so even a growth that isn't marked as still changing may later fall, or stop. By-products never return, one with a metal, Si or B but no C or H leaves no faster than its vapour pressure in that functional allows (where it isn't also a reactant, and the calculated solids and 100 Pa of O2 can make it up; RPBE's is often many powers of ten above the others', and can give false etching), and the face keeps its structure. In a cycle, residues stay on top and block the face, and a solid that their chemical potentials favour is only noted. The precursor was also run by itself, on the steps that all its cycles on this face share, and once more with its metal's carbides, nitrides, oxides and phosphides free to grow and one atomic layer of the film within reach. Any carbon of its own can also become graphite, with no barrier, in a third such run, and in no other. In those three its own O, and its N except on a nitride, are crowded as its other fragments are. No other solid has a surface of its own, so the model can miss the growth of an oxide that ends a real window. The cycles ended sooner only where they repeated exactly, or were very slow to integrate. Any others are marked as still changing if their deposit varied by over 5% plus 0.005 atoms a nm² in the last 30, unless they swing. A swing's mean can depend on the time steps. Bare foreign adatoms that are under 1e-20 a site name no solid, unless the face also holds islands of them, or bare carbon chains.", "crowding": "A fragment's binding weakens as in DFT's layers of it, or of one with the same two or more atoms other than H, and steeply beyond the densest, which a small cell can make too sharp for a large ligand. Any other, and NH3, is raised by the layer's spreading pressure times its van der Waals footprint, and if it's volatile by at most its binding. Any attraction in DFT's layers is left out, unless single atoms gather into islands. A gas with a calculated vapour pressure counts as volatile above 1e-4 Pa, a sharp switch that can itself start or stop the growth. Only this cycle's own layers lend their curves, so another cycle on this face may crowd the same fragment differently. A molecule that may lie on top of the layer takes almost no room, so one that evaporates slowly can pile up past a layer. A metal complex's saddle is raised as its reactants are, and any other by the mean of its two sides. There are no hydrogen bonds between unlike species, so NH3 and H2O are hindered too much. In 5678 of our rev-vdW-DF2 calculations of a fragment or a saddle in a layer of another, made after this rule was chosen, the mean rise was 0.52 eV, and 0.80 eV by this rule, whose mean error was 0.50 eV (77% of the rises' mean size). 40% of those layers were of O, CO, Cl or F, and 75% on pure metals. A full layer can jam, since a step's products need their whole size in it, which can give a false lack of growth. Growth can be very sensitive to those sizes: making one residue 7% smaller cut one cycle's a hundredfold, and giving fragments that differ only in H their own sizes, in place of one, moved some onsets by over 200 K, in several functionals alike. The model also assumes that H crowds only H, that bare metal atoms crowd only each other, that a co-reactant's own O, N, halogen, Si, B, Al or Zn species crowd only each other (but for O beside a halide or oxide precursor), and that all the rest crowd each other. In DFT's layers those groups do crowd each other. The assumption stands in for a real layer's defects and for reactions on top of it, so the groups' amounts can add up to more than a real face holds. One further run has a single group. Where a layer was calculated in two cells, and its lone fragment binds more strongly in the wider one than in the narrower, that gain is left out, as is any smaller repulsion."}, "checks_against_measurements": ["This model missed our pass mark against published processes (70% of each outcome right, and temperatures within 50 K, better than guessing their median and 75% in order). So did an earlier version, whose cases guided its changes. It ran at its own doses, on flat faces, and is fitted to no case, but wasn't built blind to any. Growth counted, self-limited or not, at any temperature that the paper tried, unless one foreign solid stayed favoured. The figures are rev-vdW-DF2's. Its new cases are too few for a pass. Of 6 processes that grew the metal, it grew it in 3, but all of those are just old cases with one more dose. In 6 that grew an oxide or a nitride, it grew no metal, but nothing else either. For 7 precursors, its temperatures of decomposition were a mean 219 K from the published ones (42% of the absolute temperature; +162 K with its sign), or 120 K (23%; +40 K) if their carbon can become graphite, against 85 K for guessing their median. Many of the published ones are only upper bounds, and one is disputed. On the old cases, which are no test of the changes, it grew the metal in 19 of the 24 that did (RPBE in 4, and rev-vdW-DF2 in 2 if every adsorbate crowds every other), and wrongly in 3 of the 11 that didn't. It was off by 78 K (16%; +58 K) in 18 lowest reported temperatures of growth, against 47 K for guessing, and by 267 K (50%; +255 K) in 8 of decomposition, or 126 K (24%; +37 K) with graphite, against 86 K. Temperatures outside 50 to 650 °C count as those ends, and without graphite 9 of the 15 precursors didn't decompose below 650 °C. Most of the processes that grew the metal burn the ligands of Ru, Rh or Ir, and none confirms the model's growth from a chloride, or of a silicide or an aluminide.", "Against the tabulated enthalpies of 26 whole reactions of 12 precursors (halides, carbonyls and RuO₄), for each molecule of precursor, the mean absolute error was 1.57 eV (47% of the mean size) in rev-vdW-DF2, 1.59 (47%) in r²SCAN+rVV10, 1.94 (57%) in optB88-vdW and 1.76 (52%) in RPBE. Every one was too far uphill in every method, so the methods' spread doesn't show this error. VASP repeated three of them in all but RPBE, and was a further 0.05 to 0.36 eV uphill (2% to 13% of the error). In rev-vdW-DF2, 93 differences between them of over 0.3 eV (5.1 on average) were 15% off, and 95% had the right sign. So rev-vdW-DF2 missed our pass mark (0.5 eV and 15%). For 3 that burn two precursors' ligands, the mean absolute error was 5.53 eV (8.9% of the mean size) in rev-vdW-DF2, 4.46 (7.1%) in r²SCAN+rVV10, 5.67 (9.1%) in optB88-vdW and 4.88 (7.8%) in RPBE. So rev-vdW-DF2 missed our pass mark (the same).", "Against 15 barriers of small molecules on Ru, Rh, Ir and NiAl, derived from measurements (three are those of functionals that match molecular beams, one of them RPBE), the mean absolute error was 0.41 eV (46% of the mean size) in rev-vdW-DF2, 0.50 (55%) in r²SCAN+rVV10, 0.35 (39%) in optB88-vdW and 0.16 (18%) in RPBE. On average rev-vdW-DF2 put the 7 from the gas 0.56 eV (77%) too low, the 5 splittings on the surface 0.29 eV (31%) too low and the 3 recombinations 0.28 eV (22%) too high. In rev-vdW-DF2, 29 differences between them of over 0.2 eV (0.87 on average) were 58% off, and 86% had the right sign. So rev-vdW-DF2 missed our pass mark (0.2 eV and 25%, with differences under 50% off and 85% right in sign). RPBE met it. Trends between faces are barely tested. No measured case had a halogen, a precursor or a large ligand, or was on Mo or a silicide.", "Against 9 binding energies of H, O and small molecules on Ru, Rh and Ir, derived from measurements, the mean absolute error was 0.33 eV (29% of the mean size) in rev-vdW-DF2, 0.49 (43%) in r²SCAN+rVV10, 0.33 (29%) in optB88-vdW and 0.29 (25%) in RPBE. In rev-vdW-DF2, all of them were too strong. RPBE's error is mostly that of NH₃ and two alkanes, which it binds too weakly or not at all. In rev-vdW-DF2, 7 differences between them of over 0.2 eV (0.61 on average) were 25% off, and 100% had the right sign. So rev-vdW-DF2 missed our pass mark (0.2 eV and 25%, with differences under 50% off and 85% right in sign). Trends between faces are barely tested. No measured case had a halogen, a precursor or a large ligand, or was on Mo or a compound."], "this_network": {"fragments": 107, "steps": {"with a saddle": 174, "with no saddle on their lowest proposed path": 3, "with an estimated top": 4, "dropped, since a fragment of theirs falls apart by itself": 1}, "layers": 12}, "how_steps_are_given": "Each functional's list is the reaction energy and the barrier (electronic, in eV), and log10 of the rate constant per second at 200, 300 and 400 °C. All are for the bare face, and count from reactants that lie apart, so crowding changes them. A rate is the constant times each reactant's coverage, and a landing's is for one site at its dose's pressure. The bonds and the prefactor are rev-vdW-DF2's, and the prefactor goes with the electronic barrier at 300 °C. The lists of fastest steps rank only scissions, chosen transfers and desorption, and not additions or most other reverse steps, which may be faster.", "cycle": {"simulation": "rev-vdW-DF2's at 325 °C", "outcome": "self-limited growth", "its last cycle's balance for each Ru atom, to two figures, without traces but with side reactions, which an endless supply of gas can make huge": "Ru(C6H6)(tmm)(g) + 3.4e+06 O3(g) → Ru(s) + 0.96 C6H6(g) + 4.1 CO2(g) + 0.14 CO(g) + 3 H2(g) + 5.1e+06 O2(g) + 0.14 H2O(g)", "route": "One closed route along that cycle's net flows, for one unit of Ru. Others run beside it, so its net reaction needn't be the balance.", "net": {"reaction": "Ru(C6H6)(tmm)(g) + 8 O3(g) → Ru(s) + C6H6(g) + 4 CO2(g) + 3 H2(g) + 8 O2(g)", "electronic energy, and free energy at 200, 300 and 400 °C with each gas at 1 bar, in eV": {"rev-vdW-DF2": [-27.86, -32.75, -33.69, -34.62], "r²SCAN+rVV10": [-31.37, -36.25, -37.19, -38.12], "optB88-vdW": [-28.43, -33.32, -34.26, -35.19], "RPBE": [-29.05, -33.93, -34.87, -35.8]}, "agreement": "The functionals agree on the sign at 300 °C, where they differ by up to 3.50 eV, or 10% of its mean size.", "by_other_methods": {"about": "Enthalpy at 298 K, partly from measurement. The gases and the solid's free atoms are in each method, in Gaussians, with rev-vdW-DF2's vibrations. The atoms condense by their elements' measured enthalpies of sublimation (CRC Handbook, 2000), and a compound forms from its elements in rev-vdW-DF2. It has no spin–orbit coupling, whose lowering of a heavy atom would put deposition further downhill. No rate or simulation uses it. Against the tabulated enthalpies of 12 reductions of gaseous halides and oxides by H₂, the mean absolute error was 0.46 eV (20% of the mean size) in ωB97M-V, 0.55 (23%) in ωB97M(2) and 0.35 (15%) in CCSD(T). So ωB97M-V missed our pass mark (0.5 eV and 15%). On the 26 reactions by which the slabs' methods were checked, the mean absolute error was 0.72 eV (21% of the mean size) in ωB97M-V, 0.85 (25%) in ωB97M(2) and 0.32 (9.4%) in CCSD(T). On the 3 that burn ligands, the mean absolute error was 1.68 eV (2.7% of the mean size) in ωB97M-V, 1.68 (2.7%) in ωB97M(2) and 0.32 (2.1%) in CCSD(T) (on the 1 that gave a value). No scored case had Rh or Ir.", "enthalpy_at_25_°C_eV": {"CCSD(T)": -30.71, "ωB97M-V": -33.71, "ωB97M(2)": -32.57}}}, "doses": [{"dose": "Ru(C6H6)(tmm)", "sum": "Ru(C6H6)(tmm)(g) → Ru(s) + C6H6(g) + 1/2 CHCCHCC* + 1/2 CCHC* + 9/4 H2(g)", "steps": [{"step": "Ru(C6H6)(tmm)(g) → Ru(C6H6)(tmm)*", "rev-vdW-DF2": [-1.74, 0.0, 3.7, 3.7, 3.6], "r²SCAN+rVV10": [-2.09, 0.0, 3.7, 3.7, 3.6], "optB88-vdW": [-1.64, 0.0, 3.7, 3.7, 3.6], "RPBE": [0.19, 0.19, -2.0, -1.5, -1.1]}, {"step": "Ru(C6H6)(tmm)* → Ru(CH2C(CH)CH2)(C6H6)* + H*", "rev-vdW-DF2": [-2.59, 0.62, 7.4, 8.3, 8.9], "r²SCAN+rVV10": [-2.74, 0.66, 7.0, 7.9, 8.6], "optB88-vdW": [-2.54, 0.66, 7.0, 7.9, 8.6], "RPBE": [-2.11, 0.4, 9.7, 10.2, 10.5], "bonds_at_the_saddle": "C–H 1.51 Å", "log10_prefactor": 13.7}, {"step": "Ru(CH2C(CH)CH2)(C6H6)* → Ru(C6H6)* + CH2C(CH)CH2*", "rev-vdW-DF2": [0.04, 0.33, 9.6, 10.2, 10.6], "r²SCAN+rVV10": [-0.04, 0.32, 9.6, 10.2, 10.6], "optB88-vdW": [0.05, 0.33, 9.6, 10.2, 10.6], "RPBE": [-0.12, 0.29, 10.0, 10.5, 10.9], "bonds_at_the_saddle": "Ru–C 2.75 Å", "log10_prefactor": 13.1}, {"step": "Ru(C6H6)* → Ru* + C6H6*", "note": "Its top is the highest of several saddles.", "rev-vdW-DF2": [-0.42, 0.63, 5.4, 6.4, 7.1], "r²SCAN+rVV10": [-0.5, 0.64, 5.3, 6.4, 7.1], "optB88-vdW": [-0.25, 0.75, 4.1, 5.3, 6.2], "RPBE": [0.34, 1.38, -2.7, -0.2, 1.5], "bonds_at_the_saddle": "Ru–C 2.63 Å", "log10_prefactor": 11.9}, {"step": "C6H6* → C6H6(g)", "rev-vdW-DF2": [2.45, 2.45, -9.6, -5.1, -1.9], "r²SCAN+rVV10": [2.83, 2.83, -13.7, -8.5, -4.8], "optB88-vdW": [2.2, 2.2, -7.0, -2.9, -0.1], "RPBE": [0.64, 0.64, 9.6, 10.8, 11.6], "log10_prefactor": 16.4}, {"step": "CH2C(CH)CH2* → CH2C(C)CH2* + H*", "rev-vdW-DF2": [-0.33, 0.27, 11.1, 11.5, 11.8], "r²SCAN+rVV10": [-0.38, 0.26, 11.2, 11.6, 11.8], "optB88-vdW": [-0.29, 0.3, 10.7, 11.2, 11.5], "RPBE": [-0.29, 0.3, 10.7, 11.2, 11.5], "bonds_at_the_saddle": "C–H 1.59 Å", "log10_prefactor": 13.8}, {"step": "CH2C(C)CH2* → CH2C(C)CH* + H*", "rev-vdW-DF2": [0.1, 0.64, 7.6, 8.6, 9.3], "r²SCAN+rVV10": [0.06, 0.63, 7.7, 8.7, 9.4], "optB88-vdW": [0.21, 0.74, 6.5, 7.7, 8.5], "RPBE": [0.19, 0.72, 6.8, 7.9, 8.7], "bonds_at_the_saddle": "C–H 1.65 Å", "log10_prefactor": 14.2}, {"step": "CH2C(C)CH* → CH2C(C)C* + H*", "rev-vdW-DF2": [0.2, 0.74, 6.7, 7.8, 8.6], "r²SCAN+rVV10": [0.14, 0.72, 6.9, 8.0, 8.8], "optB88-vdW": [0.31, 0.85, 5.5, 6.8, 7.8], "RPBE": [0.33, 0.88, 5.2, 6.6, 7.6], "bonds_at_the_saddle": "C–H 1.65 Å", "log10_prefactor": 14.3}, {"step": "CH2C(C)C* → CH2CC* + C*", "rev-vdW-DF2": [-0.64, 0.5, 8.3, 9.3, 9.9], "r²SCAN+rVV10": [-0.77, 0.55, 7.8, 8.8, 9.5], "optB88-vdW": [-0.68, 0.42, 9.2, 10.0, 10.5], "RPBE": [-0.7, 0.29, 10.6, 11.1, 11.5], "bonds_at_the_saddle": "C–C 1.89 Å", "log10_prefactor": 13.7}, {"step": "CH2CC* → CHCC* + H*", "rev-vdW-DF2": [-0.01, 0.69, 6.7, 7.8, 8.6], "r²SCAN+rVV10": [-0.09, 0.67, 7.0, 8.0, 8.8], "optB88-vdW": [0.07, 0.77, 5.9, 7.1, 8.0], "RPBE": [0.12, 0.8, 5.5, 6.8, 7.8], "bonds_at_the_saddle": "C–H 1.55 Å", "log10_prefactor": 13.9}, {"step": "CHCC* → C2* + CH*", "times": "1/2", "rev-vdW-DF2": [-0.22, 1.0, 2.4, 4.2, 5.4], "r²SCAN+rVV10": [-0.32, 1.02, 2.2, 4.0, 5.3], "optB88-vdW": [-0.2, 1.01, 2.3, 4.1, 5.4], "RPBE": [-0.18, 1.01, 2.3, 4.1, 5.4], "bonds_at_the_saddle": "C–C 2.40 Å", "log10_prefactor": 13.0}, {"step": "CHCC* + C* → CCHCC*", "times": "1/2", "rev-vdW-DF2": [0.09, 1.17, 0.6, 2.7, 4.3], "r²SCAN+rVV10": [0.23, 1.35, -1.3, 1.2, 3.0], "optB88-vdW": [0.09, 1.16, 0.7, 2.8, 4.3], "RPBE": [0.04, 1.15, 0.9, 3.0, 4.5], "bonds_at_the_saddle": "C–C 2.04 Å", "log10_prefactor": 13.0}, {"step": "CCHCC* + CH* → CHCCHCC*", "times": "1/2", "rev-vdW-DF2": [-0.07, 1.15, 0.9, 3.0, 4.5], "r²SCAN+rVV10": [0.01, 1.26, -0.2, 2.1, 3.7], "optB88-vdW": [-0.07, 1.18, 0.6, 2.8, 4.3], "RPBE": [-0.09, 1.15, 0.9, 3.1, 4.6], "bonds_at_the_saddle": "C–C 2.03 Å", "log10_prefactor": 13.2}, {"step": "C2* + H* → CHC*", "times": "1/2", "rev-vdW-DF2": [-0.48, 0.82, 4.7, 6.3, 7.4], "r²SCAN+rVV10": [-0.42, 0.89, 4.1, 5.7, 6.9], "optB88-vdW": [-0.52, 0.83, 4.7, 6.3, 7.3], "RPBE": [-0.55, 0.82, 4.8, 6.3, 7.4], "bonds_at_the_saddle": "C–H 1.60 Å", "log10_prefactor": 13.5}, {"step": "CHC* + C* → CCHC*", "times": "1/2", "rev-vdW-DF2": [0.33, 1.23, 0.0, 2.3, 3.9], "r²SCAN+rVV10": [0.47, 1.34, -1.1, 1.4, 3.1], "optB88-vdW": [0.3, 1.25, -0.1, 2.2, 3.8], "RPBE": [0.27, 1.23, 0.1, 2.3, 3.9], "bonds_at_the_saddle": "C–C 1.90 Å", "log10_prefactor": 13.1}, {"step": "2 H* → H2*, with no saddle by assumption", "times": "9/4", "note": "Many starts of H2* fell apart as they relaxed on the learned potential PET-MAD, so the simulation lets it split and rejoin with no saddle, beside any path that has one. DFT didn't test that.", "reaction_energy_eV": {"r²SCAN+rVV10": 0.77, "optB88-vdW": 0.67, "RPBE": 0.66}}, {"step": "H2* → H2(g)", "times": "9/4", "rev-vdW-DF2": [0.52, 0.52, 9.1, 9.9, 10.5], "r²SCAN+rVV10": [0.69, 0.69, 7.3, 8.5, 9.3], "optB88-vdW": [0.44, 0.44, 9.9, 10.6, 11.1], "RPBE": [0.28, 0.28, 11.6, 12.0, 12.3], "log10_prefactor": 14.5}, {"step": "Ru* → Ru(s)", "reaction_energy_eV": {"rev-vdW-DF2": -1.34, "r²SCAN+rVV10": -1.37, "optB88-vdW": -1.26, "RPBE": -1.24}}]}, {"dose": "O3", "sum": "1/2 CHCCHCC* + 8 O3(g) + 1/2 CCHC* → 4 CO2(g) + 3/4 H2(g) + 8 O2(g)", "steps": [{"step": "CHCCHCC* → CCHCC* + CH*", "times": "1/2", "rev-vdW-DF2": [0.07, 1.22, 0.9, 3.1, 4.7], "r²SCAN+rVV10": [-0.01, 1.25, 0.6, 2.8, 4.4], "optB88-vdW": [0.07, 1.25, 0.6, 2.9, 4.4], "RPBE": [0.09, 1.24, 0.7, 2.9, 4.5], "bonds_at_the_saddle": "C–C 2.03 Å", "log10_prefactor": 13.8}, {"step": "CCHCC* → CHCC* + C*", "times": "1/2", "rev-vdW-DF2": [-0.09, 1.08, 2.1, 4.0, 5.4], "r²SCAN+rVV10": [-0.23, 1.12, 1.7, 3.7, 5.1], "optB88-vdW": [-0.09, 1.08, 2.1, 4.1, 5.4], "RPBE": [-0.04, 1.1, 1.9, 3.8, 5.2], "bonds_at_the_saddle": "C–C 2.04 Å", "log10_prefactor": 13.5}, {"step": "O3(g) → O2* + O*", "times": "8", "note": "No minimum was found for O3*, whose pieces stand for it.", "rev-vdW-DF2": [-5.37, 0.0, 5.1, 5.0, 5.0], "r²SCAN+rVV10": [-5.83, 0.0, 5.1, 5.0, 5.0], "optB88-vdW": [-5.46, 0.0, 5.1, 5.0, 5.0], "RPBE": [-4.38, 0.0, 5.1, 5.0, 5.0]}, {"step": "CCHC* → CHC* + C*", "times": "1/2", "rev-vdW-DF2": [-0.33, 0.91, 4.3, 5.9, 7.1], "r²SCAN+rVV10": [-0.47, 0.86, 4.7, 6.3, 7.4], "optB88-vdW": [-0.3, 0.95, 3.9, 5.6, 6.8], "RPBE": [-0.27, 0.96, 3.7, 5.5, 6.7], "bonds_at_the_saddle": "C–C 1.90 Å", "log10_prefactor": 13.9}, {"step": "CHCC* → C2* + CH*", "times": "1/2", "values": "as above"}, {"step": "CHC* + O* → CHCO*", "times": "1/2", "rev-vdW-DF2": [0.84, 2.14, -9.6, -5.6, -2.8], "r²SCAN+rVV10": [0.98, 2.37, -12.0, -7.6, -4.5], "optB88-vdW": [0.85, 2.1, -9.2, -5.3, -2.5], "RPBE": [0.65, 2.05, -8.7, -4.9, -2.2], "bonds_at_the_saddle": "C–O 1.81 Å", "log10_prefactor": 13.2}, {"step": "CHCO* → CO* + CH*", "times": "1/2", "rev-vdW-DF2": [-0.89, 0.36, 10.0, 10.6, 11.1], "r²SCAN+rVV10": [-0.95, 0.43, 9.3, 10.1, 10.6], "optB88-vdW": [-0.99, 0.34, 10.2, 10.8, 11.3], "RPBE": [-1.11, 0.26, 11.1, 11.5, 11.9], "bonds_at_the_saddle": "C–C 1.74 Å", "log10_prefactor": 13.8}, {"step": "C2* + O* → CCO*", "times": "1/2", "rev-vdW-DF2": [0.15, 2.1, -9.1, -5.2, -2.5], "r²SCAN+rVV10": [0.38, 2.34, -11.6, -7.3, -4.2], "optB88-vdW": [0.06, 2.11, -9.2, -5.3, -2.5], "RPBE": [-0.3, 2.02, -8.3, -4.5, -1.9], "bonds_at_the_saddle": "C–O 1.78 Å", "log10_prefactor": 13.3}, {"step": "CCO* → CO* + C*", "times": "1/2", "rev-vdW-DF2": [-0.63, 0.38, 9.0, 9.6, 10.0], "r²SCAN+rVV10": [-0.81, 0.31, 9.7, 10.2, 10.6], "optB88-vdW": [-0.62, 0.43, 8.4, 9.2, 9.7], "RPBE": [-0.59, 0.44, 8.4, 9.1, 9.6], "bonds_at_the_saddle": "C–C 1.76 Å", "log10_prefactor": 13.0}, {"step": "O2* → O2(g)", "times": "8", "rev-vdW-DF2": [1.0, 1.0, 5.8, 7.5, 8.7], "r²SCAN+rVV10": [0.82, 0.82, 7.7, 9.1, 10.1], "optB88-vdW": [1.02, 1.02, 5.5, 7.3, 8.5], "RPBE": [0.36, 0.36, 12.6, 13.1, 13.1], "log10_prefactor": 16.3}, {"step": "CH* → C* + H*", "times": "3/2", "rev-vdW-DF2": [0.05, 0.84, 5.2, 6.6, 7.6], "r²SCAN+rVV10": [-0.04, 0.82, 5.4, 6.8, 7.8], "optB88-vdW": [0.11, 0.9, 4.6, 6.1, 7.2], "RPBE": [0.12, 0.9, 4.7, 6.2, 7.2], "bonds_at_the_saddle": "C–H 1.62 Å", "log10_prefactor": 14.1}, {"step": "C* + O* → CO*", "times": "3", "rev-vdW-DF2": [0.25, 2.28, -10.4, -6.1, -3.2], "r²SCAN+rVV10": [0.44, 2.51, -12.7, -8.1, -4.8], "optB88-vdW": [0.18, 2.3, -10.6, -6.3, -3.3], "RPBE": [-0.21, 2.21, -9.6, -5.5, -2.6], "bonds_at_the_saddle": "C–O 1.77 Å", "log10_prefactor": 13.9}, {"step": "CO* + O* → CO2*", "times": "4", "rev-vdW-DF2": [1.39, 1.67, -4.9, -1.8, 0.4], "r²SCAN+rVV10": [1.45, 1.85, -6.7, -3.3, -0.9], "optB88-vdW": [1.46, 1.68, -5.0, -1.9, 0.3], "RPBE": [1.5, 1.68, -4.9, -1.8, 0.3], "bonds_at_the_saddle": "O–C 1.69 Å", "log10_prefactor": 12.9}, {"step": "CO2* → CO2(g)", "times": "4", "rev-vdW-DF2": [0.5, 0.5, 10.9, 11.8, 12.4], "r²SCAN+rVV10": [0.74, 0.74, 8.3, 9.7, 10.6], "optB88-vdW": [0.45, 0.45, 11.4, 12.2, 12.8], "RPBE": [-0.37, 0.0, 13.0, 13.1, 13.1], "log10_prefactor": 16.2}, {"step": "2 H* → H2*, with no saddle by assumption", "times": "3/4", "values": "as above"}, {"step": "H2* → H2(g)", "times": "3/4", "values": "as above"}]}]}, "competing_reactions": {"fastest_steps_of_each_reactant_and_ligand": {"Ru(C6H6)(tmm)*": [{"step": "Ru(C6H6)(tmm)* → Ru(CH2C(CH)CH2)(C6H6)* + H*", "values": "as above"}, {"step": "Ru(C6H6)(tmm)* → Ru(cyclo[CCHCHCHCHCH])(tmm)* + H*", "rev-vdW-DF2": [-3.18, 0.7, 6.6, 7.6, 8.3], "r²SCAN+rVV10": [-3.56, 0.69, 6.6, 7.7, 8.4], "optB88-vdW": [-2.86, 0.78, 5.7, 6.9, 7.7], "RPBE": [-1.95, 0.75, 6.0, 7.2, 8.0], "bonds_at_the_saddle": "C–H 1.60 Å", "log10_prefactor": 13.7}, {"step": "Ru(C6H6)(tmm)* + O* → Ru(C6H6)* + CH2C(CH2)CH2O*", "note": "Its top isn't a converged saddle, but is held where a learned potential's was.", "rev-vdW-DF2": [-1.55, 5.1, 6.3, 7.1], "r²SCAN+rVV10": [-1.64, 0.79, 4.2, 5.6, 6.6], "optB88-vdW": [-1.51, 0.65, 5.7, 6.8, 7.6], "RPBE": [-1.25, 0.41, 8.3, 8.9, 9.4], "log10_prefactor": 12.5}, {"step": "Ru(C6H6)(tmm)* → Ru(C6H6)(tmm)(g)", "rev-vdW-DF2": [1.74, 1.74, -1.8, 1.4, 3.5], "r²SCAN+rVV10": [2.09, 2.09, -5.6, -1.8, 0.9], "optB88-vdW": [1.64, 1.64, -0.8, 2.2, 4.3], "RPBE": [-0.19, 0.0, 13.0, 13.1, 13.1], "log10_prefactor": 16.6}], "tmm*": [{"step": "tmm* → CH2C(CH)CH2* + H*", "rev-vdW-DF2": [0.2, 0.77, 6.4, 7.6, 8.4], "r²SCAN+rVV10": [0.14, 0.75, 6.6, 7.7, 8.5], "optB88-vdW": [0.34, 0.91, 5.0, 6.4, 7.4], "RPBE": [0.33, 0.88, 5.2, 6.6, 7.6], "bonds_at_the_saddle": "C–H 1.60 Å", "log10_prefactor": 14.4}, {"step": "tmm* + O* → CH2C(CH)CH2* + OH*", "rev-vdW-DF2": [0.93, 1.88, -5.0, -1.8, 0.5], "r²SCAN+rVV10": [0.95, 1.96, -5.8, -2.5, -0.1], "optB88-vdW": [1.04, 2.02, -6.5, -3.0, -0.6], "RPBE": [0.99, 1.97, -6.0, -2.6, -0.2], "bonds_at_the_saddle": "C–H 1.50 Å, H–O 1.24 Å", "log10_prefactor": 14.8}], "C6H6*": [{"step": "C6H6* → cyclo[CCHCHCHCHCH]* + H*", "rev-vdW-DF2": [0.28, 0.84, 5.3, 6.6, 7.6], "r²SCAN+rVV10": [0.26, 0.86, 5.0, 6.4, 7.4], "optB88-vdW": [0.35, 0.9, 4.6, 6.1, 7.1], "RPBE": [0.34, 0.89, 4.7, 6.2, 7.2], "bonds_at_the_saddle": "C–H 1.66 Å", "log10_prefactor": 14.0}, {"step": "C6H6* + O* → cyclo[CCHCHCHCHCH]* + OH*", "rev-vdW-DF2": [1.02, 1.84, -5.4, -2.2, 0.1], "r²SCAN+rVV10": [1.07, 1.99, -7.0, -3.5, -1.0], "optB88-vdW": [1.05, 1.88, -5.8, -2.5, -0.2], "RPBE": [1.01, 1.84, -5.4, -2.2, 0.1], "bonds_at_the_saddle": "C–H 1.52 Å, H–O 1.19 Å", "log10_prefactor": 14.0}, {"step": "C6H6* → C6H6(g)", "values": "as above"}]}, "the_precursor_alone": {"about": "One dose and purge of the precursor on the clean face at 400 °C, in rev-vdW-DF2's simulation.", "gases_given_off_less_taken_up_per_nm2": {"H2(g)": 7.4, "Ru(C6H6)(tmm)(g)": -2.1, "C6H6(g)": 0.92}, "left_on_each_nm2": {"CCHC*": 5.3}, "one_of_its_routes": "Ru(C6H6)(tmm)(g) → Ru(s) + C6H6(g) + 4/3 CCHC* + 7/3 H2(g)", "steps": [{"step": "Ru(C6H6)(tmm)(g) → Ru(C6H6)(tmm)*", "values": "as above"}, {"step": "Ru(C6H6)(tmm)* → Ru(CH2C(CH)CH2)(C6H6)* + H*", "values": "as above"}, {"step": "Ru(CH2C(CH)CH2)(C6H6)* → Ru(C6H6)* + CH2C(CH)CH2*", "values": "as above"}, {"step": "Ru(C6H6)* → Ru* + C6H6*", "values": "as above"}, {"step": "C6H6* → C6H6(g)", "values": "as above"}, {"step": "CH2C(CH)CH2* → CH2C(C)CH2* + H*", "values": "as above"}, {"step": "CH2C(C)CH2* → CH2C(C)CH* + H*", "values": "as above"}, {"step": "CH2C(C)CH* → CH2CC* + CH*", "times": "1/3", "rev-vdW-DF2": [-0.5, 0.8, 5.6, 7.0, 8.0], "r²SCAN+rVV10": [-0.6, 0.85, 5.0, 6.5, 7.6], "optB88-vdW": [-0.48, 0.77, 5.9, 7.2, 8.2], "RPBE": [-0.49, 0.66, 7.0, 8.2, 9.0], "bonds_at_the_saddle": "C–C 1.87 Å", "log10_prefactor": 14.0}, {"step": "CH2C(C)CH* → CH2C(C)C* + H*", "times": "2/3", "values": "as above"}, {"step": "CH2C(C)C* → CH2CC* + C*", "times": "2/3", "values": "as above"}, {"step": "CH2CC* → CH2C* + C*", "rev-vdW-DF2": [-0.57, 1.02, 2.2, 4.1, 5.4], "r²SCAN+rVV10": [-0.69, 1.01, 2.3, 4.1, 5.4], "optB88-vdW": [-0.57, 1.03, 2.1, 4.0, 5.3], "RPBE": [-0.53, 1.03, 2.1, 4.0, 5.3], "bonds_at_the_saddle": "C–C 2.02 Å", "log10_prefactor": 13.1}, {"step": "CH2C* → CHC* + H*", "rev-vdW-DF2": [-0.1, 0.81, 6.2, 7.5, 8.4], "r²SCAN+rVV10": [-0.18, 0.77, 6.6, 7.8, 8.7], "optB88-vdW": [0.03, 0.94, 4.8, 6.3, 7.4], "RPBE": [0.05, 0.93, 4.9, 6.4, 7.4], "bonds_at_the_saddle": "C–H 1.48 Å", "log10_prefactor": 14.6}, {"step": "CH* + C* → CHC*", "times": "1/3", "rev-vdW-DF2": [0.3, 1.35, -1.4, 1.1, 2.9], "r²SCAN+rVV10": [0.41, 1.48, -2.8, 0.0, 1.9], "optB88-vdW": [0.32, 1.36, -1.5, 1.1, 2.8], "RPBE": [0.26, 1.31, -0.9, 1.5, 3.2], "bonds_at_the_saddle": "C–C 2.12 Å", "log10_prefactor": 13.0}, {"step": "CHC* + C* → CCHC*", "times": "4/3", "values": "as above"}, {"step": "2 H* → H2*, with no saddle by assumption", "times": "7/3", "values": "as above"}, {"step": "H2* → H2(g)", "times": "7/3", "values": "as above"}, {"step": "Ru* → Ru(s)", "values": "as above"}]}, "by_thermodynamics": {"about": "Each reactant's most favourable overall reaction by itself or with the film, whatever its rate, among the calculated solids and this network's gases, by rev-vdW-DF2's free energy at 300 °C.", "Ru(C6H6)(tmm)": {"reaction": "Ru(C6H6)(tmm)(g) → Ru(s) + 7 C(s) + 3 CH4(g)", "electronic energy, and free energy at 200, 300 and 400 °C with each gas at 1 bar, in eV": {"rev-vdW-DF2": [-5.36, -6.56, -6.78, -6.99], "r²SCAN+rVV10": [-5.51, -6.7, -6.93, -7.14], "optB88-vdW": [-5.46, -6.66, -6.89, -7.1], "RPBE": [-4.43, -5.63, -5.85, -6.06]}, "agreement": "The functionals agree on the sign at 300 °C, where they differ by up to 1.08 eV, or 16% of its mean size."}, "O3": {"reaction": "3/2 Ru(s) + O3(g) → 3/2 RuO2(s)", "electronic energy, and free energy at 200, 300 and 400 °C with each gas at 1 bar, in eV": {"rev-vdW-DF2": [-6.59, -5.51, -5.3, -5.09], "r²SCAN+rVV10": [-7.4, -6.32, -6.11, -5.9], "optB88-vdW": [-7.05, -5.96, -5.75, -5.54], "RPBE": [-5.23, -4.15, -3.94, -3.73]}, "agreement": "The functionals agree on the sign at 300 °C, where they differ by up to 2.17 eV, or 41% of its mean size."}}, "decomposition_in_the_gas": {"method": "Single points in Gaussian bases in our DFT code, on PBE0-D3(BJ) structures, for the single steps that a search with the learned potential OrbMol-v2 found likeliest. Saddles have transition-state theory's rates, and bonds that break without one a ceiling, from rejoining at every collision. The rates are for 10 Pa of the vapour in 100 Pa of N2, and are forward ones alone, so less is lost where the products rejoin. Surfaces, chains and routes of several steps aren't counted, and can be far faster. Against 5 measured rates of silanes' and aluminium alkyls' eliminations at high pressure, the rates were off by a mean factor of 18.1 in ωB97M-V, 19.8 in PBE0-D3(BJ) and 86.0 in r²SCAN-D4. As free-energy barriers, in ωB97M-V, 8 differences between them of over 0.2 eV (0.68 on average) were 29% off, and 100% had the right sign. So ωB97M-V missed our pass mark (tenfold, with differences under 50% off and 85% right in sign). No transition metal's rate was checked, nor the slowing at low pressure. These rates aren't in the simulation.", "Ru(C6H6)(tmm)": {"fastest_at_400_°C": "Ru(C6H6)(tmm) → Ru(tmm) + C6H6", "doubts": ["Some of these results are doubtful; see the notes after them."], "log10 of a ceiling on the calculated channels' forward rate per second at 200, 300 and 400 °C": {"ωB97M-V": [-11.8, -6.5, -2.8], "PBE0-D3(BJ)": [-12.4, -7.0, -3.2], "r²SCAN-D4": [-13.9, -8.2, -4.2], "ωB97M(2)": [-18.7, -12.2, -7.6], "CCSD(T)": [-16.1, -10.0, -5.8]}, "notes_on_the_results": {"doubts": ["ωB97M-V's energy of Ru(C6H6)(tmm) → Ru(tmm) + C6H6 is 39 kJ/mol below CCSD(T)'s 324 (both electronic), so the main value is unsure.", "The energy of Ru(C6H6)(tmm) → Ru(tmm) + C6H6 by ωB97M(2) lies 44 kJ/mol outside the other functionals' 285 to 304 (all electronic). Either side may be wrong."]}}, "O3": {"fastest_at_400_°C": "O3 → O2 + O", "log10 of a ceiling on the calculated channels' forward rate per second at 200, 300 and 400 °C": {"ωB97M-V": [0.5, 1.8, 2.7], "PBE0-D3(BJ)": [0.5, 1.8, 2.7], "r²SCAN-D4": [-1.4, 0.2, 1.4], "ωB97M(2)": [0.3, 1.6, 2.5], "CCSD(T)": [-1.6, 0.1, 1.3]}}}}, "simulated_growth": {"about": "Simulated every 25 °C. Growth is the metal's atoms a nm² in the last cycle, and counts from 0.15. It's unlimited, as in chemical vapour deposition, if it's over 30 or if a dose of the precursor by itself still deposits over a quarter as much after 200 to 1,900 s of it, on the shared steps, which lack any traps or routes that this cycle's add. That deposit may then still be changing, by tenfold or more. What one reactant deposits otherwise is named at about that share, and etching is a net loss of the metal. Such rates assume an endless supply of gas. Self-limited growth needn't be saturated, since the cycle may clear the residues that stop a reactant by itself. A window is where growth is self-limited, the metal's share of the deposit is within 9 at.% of the film's, the precursor doesn't go on depositing with its residues, and no foreign solid is named. One is named only if it's favoured at the end of every dose (in unlimited growth, of the precursor's), among the elements and the incomplete set of compounds, nearly all binary, that were calculated. The face also has to hold over one atom a nm² of each of its foreign elements, even if only in whole ligands, so a solid may be favoured within a window too. Of several, the one that gains most for each of its atoms is named, though another may be more stable. All four functionals put every checked deposition from a halide, a carbonyl or RuO4 too far uphill, by about half of its enthalpy's mean size, so a lack of growth, or etching, may be false even where they agree.", "doubt": "The precursor's carbon has no sink in the model's main runs, so any that stays shuts the face, and limits the growth by assumption. A lack of deposition by the precursor alone, or a window's upper end, is therefore no sign that it's stable. In the other limit, if its carbon can also become graphite with no barrier, which may be too easy, the precursor alone first goes on depositing at 275 °C in rev-vdW-DF2. Only bare C atoms and chains become graphite, so any other fragments can jam the face, and delay that by over 100 K. Up to 400 °C the film is etched as RuO4 in only some functionals (350 to 400 °C in RPBE), so that may be their error. Whether rev-vdW-DF2 has a window rests on which adsorbates are assumed to crowd each other.", "rev-vdW-DF2": {"outcomes": {"50 to 225 °C": "no growth of Ru, with solid RuO2 favoured", "250 to 650 °C": "self-limited growth"}, "°C": [100, 150, 200, 250, 300, 350, 400], "Ru in a cycle": [0, 0, 0.0077, 3.6, 4.5, 4.6, 4.4], "Ru from the precursor alone, with no sink for its carbon": [0, 0, 0, 0, 0, 0, 0], "Ru from the precursor alone, if its residues can form solids, and its carbon graphite, with no barrier": [0, 0, 0.0085, 0, 5.3, 26, 970], "still_changing_in_the_last_cycle": "200 °C", "earlier_cycles_that_did_grow_where_the_last_doesn't,_if_ten_or_more": {"200 °C": 22, "225 °C": 18}, "C left in broken ligands by its first dose": [14, 14, 14, 15, 15, 16, 16], "at_225_°C_where_the_cycles_give_no_growth": {"left_on_each_nm2": {"O*": 16, "RuO(tmm)*": 2.4}, "most_limiting_step": "Ru(C6H6)(tmm)* → Ru(CH2C(CH)CH2)(C6H6)* + H*, in the dose and purge of Ru(C6H6)(tmm). Its barrier on the bare face is 0.62 eV. Made ten times faster both ways, it raises the growth a few cycles later from 0.00093 to 0.0023, the most of 28 tried that pile up no residue. Over the last 20 of 200 more cycles the mean growth is 0.0027 with that haste, and 0.00087 without."}}, "r²SCAN+rVV10": {"outcomes": {"50 to 275 °C": "no growth of Ru, with solid RuO2 favoured", "300 to 325 °C": "self-limited growth, with solid RuO2 favoured", "350 to 650 °C": "self-limited growth"}, "°C": [100, 150, 200, 250, 300, 350, 400], "Ru in a cycle": [0, 0, 0, 0, 3.4, 4.4, 4.6], "Ru from the precursor alone, with no sink for its carbon": [0, 0, 0, 0, 0, 0, 0], "Ru from the precursor alone, if its residues can form solids, and its carbon graphite, with no barrier": [0, 0, 0, 2.9, 4.7, 5.8, 29], "earlier_cycles_that_did_grow_where_the_last_doesn't,_if_ten_or_more": {"275 °C": 21}, "C left in broken ligands by its first dose": [13, 12, 12, 14, 15, 15, 16], "at_275_°C_where_the_cycles_give_no_growth": {"left_on_each_nm2": {"O*": 16, "RuO(tmm)*": 2.4}, "most_limiting_step": "Ru(C6H6)(tmm)* → Ru(CH2C(CH)CH2)(C6H6)* + H*, in the dose and purge of Ru(C6H6)(tmm). Its barrier on the bare face is 0.66 eV. Made ten times faster both ways, it raises the growth a few cycles later from 0.0022 to 0.0059, the most of 23 tried that pile up no residue. Over the last 20 of 200 more cycles the mean growth is 0.19 with that haste, and 0.0021 without."}}, "optB88-vdW": {"outcomes": {"50 to 225 °C": "no growth of Ru, with solid RuO2 favoured", "250 to 275 °C": "self-limited growth, with solid RuO2 favoured", "300 to 650 °C": "self-limited growth"}, "°C": [100, 150, 200, 250, 300, 350, 400], "Ru in a cycle": [0, 0, 0, 3.9, 4.4, 4.5, 4.4], "Ru from the precursor alone, with no sink for its carbon": [0, 0, 0, 0, 0, 0, 0], "Ru from the precursor alone, if its residues can form solids, and its carbon graphite, with no barrier": [0, 0, 0, 0, 5.0, 80, 2200], "still_changing_in_the_last_cycle": "225 °C", "earlier_cycles_that_did_grow_where_the_last_doesn't,_if_ten_or_more": {"225 °C": 40}, "C left in broken ligands by its first dose": [15, 14, 15, 15, 15, 16, 16], "at_225_°C_where_the_cycles_give_no_growth": {"left_on_each_nm2": {"O*": 16, "RuO(tmm)*": 2.2, "RuO(C6H6)*": 0.14}, "most_limiting_step": "Ru(C6H6)(tmm)* → Ru(CH2C(CH)CH2)(C6H6)* + H*, in the dose and purge of Ru(C6H6)(tmm). Its barrier on the bare face is 0.66 eV. Made ten times faster both ways, it raises the growth a few cycles later from 0.0083 to 0.18, the most of 39 tried that pile up no residue. Over the last 20 of 200 more cycles the mean growth is 0.06 with that haste, and 0.0052 without."}}, "RPBE": {"outcomes": {"50 to 325 °C": "no growth of Ru, with solid RuO2 favoured", "350 to 650 °C": "etching"}, "°C": [100, 150, 200, 250, 300, 350, 400], "Ru in a cycle": [0, 0, 0, 0, 0, -1.0, -1.1], "Ru from the precursor alone, with no sink for its carbon": [0, 0, 0, 0, 0, 0, 0], "Ru from the precursor alone, if its residues can form solids, and its carbon graphite, with no barrier": [0, 0, 0, 0, 0, 0, 0], "C left in broken ligands by its first dose": [0, 0, 0, 0, 0.012, 0.025, 0.049], "at_325_°C_where_the_cycles_give_no_growth": {"left_on_each_nm2": {"O*": 14}}}, "rev-vdW-DF2, if every adsorbate crowds every other": {"50 to 150 °C": "no growth of Ru, with solid RuO2 favoured", "175 to 375 °C": "no growth of Ru, with solid C favoured", "400 °C": "no growth of Ru, with solid RuO2 favoured", "425 to 500 °C": "self-limited growth, with solid C favoured", "525 °C": "no growth of Ru, with solid RuO2 favoured", "550 to 650 °C": "etching"}}, "one_simulated_cycle": {"about": "Cycle 3 of rev-vdW-DF2's simulation at 325 °C, on each nm². Only the largest amounts are given.", "doses": [{"dose": "Ru(C6H6)(tmm)", "gases_given_off_less_taken_up": {"H2(g)": 11, "Ru(C6H6)(tmm)(g)": -4.5, "C6H6(g)": 4.4, "CO2(g)": 3.5, "CO(g)": 0.63, "H2O(g)": 0.5}, "left_after_its_purge": {"O*": 7.7, "CCHC*": 2.4, "CHCCHCC*": 1.4, "C*": 0.52}}, {"dose": "O3", "gases_given_off_less_taken_up": {"O2(g)": 23000000, "O3(g)": -16000000, "CO2(g)": 15, "H2(g)": 2.6, "H2O(g)": 0.13}, "left_after_its_purge": {"O*": 16}}]}, "simulated_window_up_to_400_°C": {"rev-vdW-DF2": "250 to 400 °C", "r²SCAN+rVV10": "350 to 400 °C", "optB88-vdW": "300 to 400 °C", "RPBE": "none", "agreement": "The functionals disagree on whether there is one.", "rev-vdW-DF2, if every adsorbate crowds every other": "none", "what the precursor's own deposition leaves of each window if its carbon can also become graphite with no barrier": {"rev-vdW-DF2": "250 °C", "r²SCAN+rVV10": "none", "optB88-vdW": "none"}, "caveat": "Within rev-vdW-DF2's window, a long dose of the precursor by itself favours solid C. It might go on decomposing on that solid, which the model can't show, so a real window may end far lower.", "solids_within_a_cycle": "At 325 °C rev-vdW-DF2 favours solid C after Ru(C6H6)(tmm), by 0.70 eV an atom; and RuO2 after O3, by 0.78 eV an atom. The model keeps such atoms on top, for another dose to remove, so a real film may be less pure, or that solid.", "self-limited growth, without the window's other conditions": {"rev-vdW-DF2": "250 to 400 °C", "r²SCAN+rVV10": "300 to 400 °C", "optB88-vdW": "250 to 400 °C", "RPBE": "none"}}}